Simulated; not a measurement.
{"formula": "Cd2GeSiAs4", "space_group": "I-4", "property": "piezoelectric response", "method": {"name": "r²SCAN+rVV10, from the Berry phases and stresses of strained cells, the Born charges and the vibrations at Γ, at 0 K, with the response to a field in r²SCAN", "program": "dft", "known_error": "In our tests of r²SCAN on three crystals like wurtzite, d₃₃ was 2 to 20% from the measured one, and a soft crystal's coefficients, or those whose electrons' and atoms' parts largely cancel, can be much further off."}, "notes": ["The coefficients are the independent ones of one domain, in Voigt's notation, with x along a and y in the plane of a and b. e is for a held strain, and d for a free crystal."], "caution": "Some of these results are doubtful; see the notes after them.", "structure": {"cell": {"a": 5.925, "c": 11.07}, "sites": [["Cd", "2a", 0, 0, 0], ["Cd", "2c", 0, 0.5, 0.25], ["Ge", "2b", 0, 0, 0.5], ["Si", "2d", 0, 0.5, 0.75], ["As", "8g", 0.2159, 0.2557, 0.6278]], "relaxed_in": "r²SCAN+rVV10", "starting_structure": "a calculated one from the Open Quantum Materials Database"}, "values": {"largest_longitudinal_e_C_per_m2": 0.07, "largest_longitudinal_d_pC_per_N": 0.8, "largest_shear_d_pC_per_N": 3.3, "size_of_hydrostatic_d_pC_per_N": 0.0, "largest_longitudinal_g_mV_m_per_N": 6.0, "largest_thickness_coupling_k2_percent": 0.0, "largest_shear_thickness_coupling_k2_percent": 0.4, "largest_clamped_film_e31f_C_per_m2": 0.15, "largest_harvesting_figure_GPa": 0.2, "e_C_per_m2": {"e14": 0.15, "e15": 0.02, "e31": -0.02, "e36": -0.1}, "d_pC_per_N": {"d14": 3.3, "d15": 0.4, "d31": -0.4, "d36": -2.3}, "elastic_constants_GPa": {"C11": 101, "C12": 50.8, "C13": 54.7, "C33": 86.5, "C44": 44.5, "C66": 41.5, "C16": 0.4}}, "ground_state": {"method": "r²SCAN+rVV10", "program": "dft", "energy_above_hull_meV_per_atom": 0, "magnetic_order": "none"}, "notes_on_the_results": {"notes": ["The longitudinal e is largest in size along (x, y, z) = (0.60, 0.55, 0.58), at +0.07 C/m². Of that, −0.75 comes from the electrons with the atoms held, and +0.82 from the atoms' shifts.", "A plate's most nearly longitudinal thickness vibration has a coupling k² of under 0.1%, however the plate is cut. A shear thickness vibration's k² is up to 0.4%, with the normal along (x, y, z) = (0.75, 0.66, 0.00).", "In a film that its substrate holds in the plane, the transverse coefficient e₃₁,f, which is the charge on its faces for a stretch in the plane, is up to 0.15 C/m² in size, with the film's normal along (x, y, z) = (0.44, 0.44, 0.78). The harvesting figure e₃₁,f²/ε is up to 0.2 GPa, with the normal along (x, y, z) = (0.44, 0.44, 0.78), where the film's relative permittivity is 15.0.", "In size, the largest longitudinal d is 0.8 pC/N, along (x, y, z) = (0.58, 0.58, 0.58). The largest voltage coefficient g of a plate with electrodes on its faces, which is d over the free crystal's permittivity, both along its normal, is 6.0 mV m/N, along (x, y, z) = (0.58, 0.58, 0.58). The largest shear coefficient of any cut is 3.3 pC/N in size, with the field along (x, y, z) = (0.07, 1.00, 0.00), and the shear in the plane normal to the field. The crystal isn't polar, so an equal pressure on all sides gives no polarisation.", "The electrons' and the atoms' parts largely cancel, so e and the figures that follow from it are rough.", "The remaining notes are on the crystal's structure and ground state.", "At its size, the gap in r²SCAN+rVV10 is typically 20 to 40% too narrow, by our tests, and can be under half the real one."]}, "run_times": {"this_property": ["r²SCAN+rVV10 finite-difference Γ-point phonons with their ground state (8 atoms, 200 k-points): 6.1 min on 16 vCPUs (Intel Xeon).", "r²SCAN DFPT permittivity and Born charges with their ground state (8 atoms, 200 k-points, 5,280-point k-mesh for the field's response in a reduced basis): 46 min on 32 vCPUs (Intel Xeon).", "r²SCAN+rVV10 single point with Berry-phase polarisation, 5 runs (8 atoms, 8×8×8 k-mesh): 37 to 91 s each on 16 vCPUs, summing to 5.9 min.", "Together these used 28 vCPU-hours."]}}